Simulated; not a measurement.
{"what": "The passage of one H atom through graphene with a four-atom hole (one C and its three neighbours).", "series": ["Non-metal atoms through graphene with a four-atom hole (one C and its three neighbours) (the atom changes)", "H atoms through openings in graphene (the opening changes)"], "method": "Plane-wave PAW DFT in VASP 6.6.1, with Gaussian smearing of 0.05 eV, and a correction of the energy for the cell's dipole. Structures, and every value that names no other method, are from r²SCAN+rVV10 on a shifted 2×2 k-mesh, at its own lattice constant. Structures, paths and vibrations are on quicker settings (450 eV, coarser grids and softer datasets), and the values under energies are single points at 500 eV. At each minimum and top the next lower total moment was tried too. So was the next higher, if the free guest and the empty sheet have that much, if moments were opposed, or if the gap for turning a spin was under 1.2 eV. Where a low-lying state had two or more unpaired electrons on separate atoms, one start with those opposed was tried as well. The values of HSE06+D3(BJ), rev-vdW-DF2, RPBE+D3(0) are single points at those structures, from r²SCAN+rVV10's lowest spin state and any of another total within 0.4 eV, and not their own minima or saddles. D3 is added by the library dftd3, with no three-body term. Each value under energies includes the change that r²SCAN+rVV10 gave on a shifted 4×4 k-mesh. The periodic cell is neutral, with one guest, and the sheet free-standing, with no substrate or field. Spin is collinear, with no spin–orbit coupling. Energies are static, with no zero-point or thermal terms, except where they say so.", "search": "The learned potential PET-MAD-S 1.6 proposed the structures: it dropped the atom on up to ten spots of each face (or of one, where they're alike) and put it at 16 random places in the sheet, all within 3.1 Å of the defect's middle, and relaxed 3 ways through, of which 1 had its minima relaxed in DFT. The minima and tops given here were then relaxed in r²SCAN+rVV10, with every atom free and the cell fixed, by our own optimiser. A hop's images were roughly relaxed across it, each with a spring to its proposed place, and its saddle was then converged with no spring. A saddle's order was tested only in the guest's own vibrations. The atom was also dropped into the widest channel in r²SCAN+rVV10 itself, and straight over the potential's best landing if that lay within the sheet and no other drop had reached it. The potential disfavours an unbonded atom, so DFT also tried it in the widest straight channel, which promised no lower way. The path is the lowest over all those hops, which may be joined through copies by symmetry. Hops that looked far lower than the highest weren't climbed. No path was tried on which the atom stays behind in place of one of the sheet's, or carries one away, so a lower route may exist.", "lab_check": "This kind missed its only measured barrier: r²SCAN+rVV10 gives 4.2 eV for H through flat graphene, four times the 1.0 eV that one lab infers for it (Sun et al., arXiv:1912.09220), perhaps of another process. H's binding to graphene is within 3% of a value inferred from its lifetime on graphite, and Si's bond in graphene's vacancy within 4% of its imaged length. Six of seven observed sites or moments are right. The exception is H on h-BN, which is seen on B in a thin film, and here rests unbonded. Nothing is checked for the chalcogenides, or for a barrier at a defect.", "known_errors": "The search can miss a lower path or minimum. Two random cases that were searched again, harder and from another seed, gave the same within 1 meV, which is too few to say how often. The cell's size is still untested for atoms. The other functionals are at the main one's lattice constant, so part of their spread is strain. In graphene and h-BN, RPBE gains about 0.8 eV for each Å by which the sheet's bonds lengthen in all, which can be most of a low barrier, and rev-vdW-DF2 a third of that. ", "definitions": "A minimum counts if the guest has pulled none of the sheet's atoms from its place and lies within 3.9 Å of the defect's axis, or else only where no other was found. A landing is the lowest such one that an atom dropped from that side relaxed into, which can lie within the sheet, or any lower one on the paths at over 0.5 Å from the middle on that side, if the way from there has the same top. A barrier is the path's top over that landing, so it leaves out the energy to get away again afterwards. The binding energy is the free atom's and the empty sheet's, less that of the deepest minimum that counts, which needn't lie on the path. A height is over the sheet's middle plane, as that lies about the atom. ", "empty_sheet": {"cell": "C68", "lattice_constant_A": 2.456, "faces_are_alike": true, "widest_straight_channel_radius_to_the_nuclei_A": 2.25, "buckling_A": 0.0, "cell_moment_muB": {"r²SCAN+rVV10": 1.0, "HSE06+D3(BJ)": 1.0, "rev-vdW-DF2": 0.01, "RPBE+D3(0)": 0.01}, "about_the_moments": "On the finer k-mesh r²SCAN+rVV10 gives the cell 1.22 μB, so these moments come partly from the coarser one.", "about": "It was relaxed from the lowest form that an earlier search, in our DFT code, had found from starts near the plain cut. One whose atoms have hopped to other sites could be lower.", "largest_move_as_the_opening_relaxed_A": 0.43}, "free_atom_moment_muB": {"r²SCAN+rVV10": 1.0, "HSE06+D3(BJ)": 1.0, "rev-vdW-DF2": 1.0, "RPBE+D3(0)": 1.0}, "outcome": "There is no barrier to give, as no path gave a reliable top. The roughly relaxed images of a path with no reliable top rise to about 0.4 eV over the upper landing, in r²SCAN+rVV10 on the quicker settings, though they may have skipped a higher point, or lie over a lower way.", "energies": {"binding_energy_eV": {"r²SCAN+rVV10": 2.73, "HSE06+D3(BJ)": 2.79, "rev-vdW-DF2": 2.74, "RPBE+D3(0)": 2.56}, "deepest_minimum_over_half_a_molecule_of_H₂_eV": {"r²SCAN+rVV10": -0.4, "HSE06+D3(BJ)": -0.53, "rev-vdW-DF2": -0.32, "RPBE+D3(0)": -0.28}, "deepest_minimum_over_an_adatom_on_the_perfect_sheet_eV": {"r²SCAN+rVV10": -1.88, "HSE06+D3(BJ)": -2.01, "rev-vdW-DF2": -1.8, "RPBE+D3(0)": -1.73}}, "agreement": {"binding_energy": "The 4 functionals span 0.23 eV (8% of r²SCAN+rVV10's value), and agree on the sign."}, "landing_from_above": {"height_A": 1.26, "nearest_neighbours_A": {"C": [1.1]}, "moment_in_the_guest's_paw_sphere_muB": 0.0, "guest_bader_charge_e": 0.11, "largest_move_of_a_sheet_atom_A": 0.31, "cell_moment_muB": 0}, "held_in_the_widest_channel": {"about": "In r²SCAN+rVV10 on the quicker settings, with the atom held at the height at which that is narrowest, and all else roughly relaxed on a spring. It needn't be a minimum or a saddle.", "over_the_free_atom_eV": 0.41}, "path": {"about": "From above to below, in r²SCAN+rVV10 on the quicker settings and the coarser mesh. Energies count from the landing from above, and the images' include the smearing's entropy. Images are only roughly relaxed, on springs, and can lie a few per cent over a saddle. Of two humps in a hop that mirror each other only one was climbed.", "steps": [{"minimum_eV": 0.0, "height_A": 1.26, "nearest_neighbours_A": {"C": [1.1]}}, {"hop": "it gave no reliable top"}, {"minimum_eV": 0.15, "height_A": -0.0, "nearest_neighbours_A": {"C": [1.1]}}, {"hop": "it gave no reliable top"}, {"minimum_eV": 0.0, "height_A": -1.26, "nearest_neighbours_A": {"C": [1.1]}}], "crosses_this_far_from_the_axis_A": 1.6}, "structures": {"about": "Cartesian positions in Å, from r²SCAN+rVV10, of the guest and then of 24 of the sheet's atoms about its way.", "cell": [[14.737, 0.0, 0.0], [-7.368, 12.762, 0.0], [0.0, 0.0, 14.0]], "empty": ["C -0.87 2.08 0.00", "C -2.41 4.20 0.00", "C -1.16 3.49 0.00", "C 1.37 -1.79 0.00", "C 2.45 -2.76 0.00", "C 2.23 -0.29 0.00", "C 3.61 -0.74 0.00", "C 0.87 2.08 0.00", "C 2.08 1.20 0.00", "C 0.00 4.28 0.00", "C 1.16 3.50 0.00", "C 3.50 2.02 0.00", "C 2.41 4.20 0.00", "C -4.85 -0.02 0.00", "C -3.61 -0.74 0.00", "C -4.81 1.39 0.00", "C -3.71 -2.14 0.00", "C -2.45 -2.76 0.00", "C -2.24 -0.29 0.00", "C -3.50 2.02 0.00", "C -2.09 1.21 0.00", "C -3.61 3.47 0.00", "C -1.37 -1.79 0.00", "C 0.00 -2.41 0.00"], "landing_from_above": ["H -0.72 1.90 1.39", "C -0.87 2.05 0.31", "C -2.41 4.21 0.08", "C -1.17 3.53 0.12", "C 1.37 -1.79 0.01", "C 2.44 -2.75 0.01", "C 2.25 -0.28 0.00", "C 3.62 -0.74 0.00", "C 0.95 2.09 -0.01", "C 2.14 1.21 0.01", "C -0.01 4.28 0.03", "C 1.18 3.49 -0.01", "C 3.52 2.02 -0.01", "C 2.42 4.21 -0.02", "C -4.86 -0.03 -0.04", "C -3.65 -0.75 -0.04", "C -4.82 1.38 -0.02", "C -3.72 -2.15 -0.04", "C -2.45 -2.75 -0.03", "C -2.27 -0.27 -0.01", "C -3.51 2.00 0.01", "C -2.18 1.17 0.02", "C -3.61 3.46 0.05", "C -1.37 -1.79 -0.01", "C 0.00 -2.40 0.00"]}, "run_times": ["r²SCAN+rVV10 relaxations of the perfect sheet's unit in VASP, at eight lattice constants (2 atoms): 292 s on 8 vCPUs (AMD EPYC).", "r²SCAN+rVV10 relaxation in VASP, with any trials of other spin states, 7 runs (68 to 69 atoms): 2,692 to 6,293 s each on 16 vCPUs (AMD EPYC, Intel Xeon).", "a search for resting places and paths, by the learned potential PET-MAD-S 1.6 (69 atoms): 243 s on 8 vCPUs (Intel Xeon).", "r²SCAN+rVV10 relaxation of one image across its path, in VASP, 16 runs (69 atoms): 825 to 6,380 s each on 16 vCPUs (AMD EPYC, Intel Xeon).", "r²SCAN+rVV10 search for the lowest crossing of two spin states, in VASP, 3 runs (69 atoms): 9,413 to 10,805 s each on 16 vCPUs (AMD EPYC).", "r²SCAN+rVV10 search for a saddle in VASP, which didn't settle, 3 runs (69 atoms): 2,130 to 3,201 s each on 16 vCPUs (AMD EPYC, Intel Xeon).", "single points in VASP, with any trials of other spin states, by r²SCAN+rVV10, rev-vdW-DF2, RPBE+D3(0), 2 runs (68 to 69 atoms): 5,590 to 9,181 s each on 16 vCPUs (AMD EPYC).", "single points in VASP, with any trials of other spin states, by r²SCAN+rVV10, HSE06+D3(BJ), 2 runs (68 to 69 atoms): 4,475 to 8,887 s each on 32 vCPUs (AMD EPYC).", "single points in VASP, with any trials of other spin states, by r²SCAN+rVV10, rev-vdW-DF2, RPBE+D3(0), 2 runs (1 to 2 atoms): 145 to 283 s each on 8 vCPUs (AMD EPYC, Intel Xeon).", "single points in VASP, with any trials of other spin states, by r²SCAN+rVV10, HSE06+D3(BJ), 2 runs (1 to 2 atoms): 103 to 165 s each on 8 vCPUs (AMD EPYC, Intel Xeon).", "single points in VASP, with any trials of other spin states, by r²SCAN+rVV10 (1 atoms): 94 s on 8 vCPUs (AMD EPYC).", "r²SCAN+rVV10 relaxation in VASP, with any trials of other spin states (2 atoms): 126 s on 8 vCPUs (AMD EPYC)."]}